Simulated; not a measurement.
{"formula": "FeAl3Si2", "space_group": "Pbcn", "property": "Bader charges", "method": {"name": "r²SCAN, with Bader's analysis of the density", "program": "our DFT code", "known_error": "In our tests on over 100 crystals, our DFT code's and VASP's mean charges of an element differed by 0.01 e in the median, and by about 0.3 e at most, in perchlorates, where our DFT code's match a calculation with all the electrons."}, "notes": ["A Bader charge is not an oxidation state: in a salt it's usually smaller, and in an alloy it also counts how the atoms share the space.", "Our own script averages the atoms' charges, and gives any maximum of the density on a bond between two like atoms of a non-metal or metalloid to those atoms.", "Electrons between the atoms, as in an electride, count as an atom's unless the density has a maximum there.", "The remaining notes are on the crystal's structure and ground state.", "r²SCAN puts the magnetic metals Cr, Fe and Co too low in energy beside many of their compounds, so one that has been made can seem unstable, most of all where that element is among its competing phases."], "values": {"mean_charges_e": {"Fe": -2.77, "Al": 1.72, "Si": -1.19}, "mean_basin_volumes_Å3": {"Fe": 21.7, "Al": 7.5, "Si": 20.6}}, "structure": {"cell": {"a": 6.021, "b": 6.025, "c": 9.408}, "sites": [["Fe", "4c", 0, 0.0118, 0.25], ["Al", "4a", 0, 0, 0], ["Al", "8d", 0.1397, 0.3675, 0.1366], ["Si", "8d", 0.1637, 0.3274, 0.8451]], "relaxed_in": "r²SCAN", "starting_structure": "a calculated one from the Materials Project"}, "ground_state": {"method": "r²SCAN", "program": "our DFT code", "energy_above_hull_meV_per_atom": 16, "magnetic_order": "none"}, "run_times": {"this_property": ["Our DFT code, r²SCAN single point with Bader charges (24 atoms, 280 k-points): 57 s on 16 vCPUs (AMD EPYC)."]}}